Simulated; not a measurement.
{"formula": "AgAl5S8", "space_group": "F-43m", "property": "electric field gradients and quadrupole couplings", "method": {"name": "r²SCAN", "program": "dft", "known_error": "In our tests on 74 crystals, 83 quadrupole couplings of various elements lay typically 10% from the measured ones, and within 25% four times in five, though small ones can be far off."}, "notes": ["The gradients are for atoms at rest. Vzz is the tensor's principal value of largest size. A coupling is the size of eQVzz/h, for the isotope's tabulated quadrupole moment Q (Stone, IAEA, INDC(NDS)-0833, 2021). A site's number counts its element's sites in the structure's order.", "The remaining notes are on the crystal's structure and ground state.", "r²SCAN puts Cu's and Ag's filled d levels too high, so such a compound's gap is typically 0.6 to 1.1 eV too narrow, and can close."], "values": {"sites": {"Ag": {"Vzz_1e21_V_per_m2": 0.0}, "Al1": {"Vzz_1e21_V_per_m2": 0.0}, "Al2": {"Vzz_1e21_V_per_m2": 0.25, "asymmetry": 0.0, "Vzz_axis": "along ⟨111⟩", "isotope": "27Al", "quadrupole_coupling_size_MHz": 0.877, "highest_NQR_line_MHz": 0.263}, "S1": {"Vzz_1e21_V_per_m2": 6.08, "asymmetry": 0.0, "isotope": "33S", "quadrupole_coupling_size_MHz": 10.2, "highest_NQR_line_MHz": 5.11}, "S2": {"Vzz_1e21_V_per_m2": -1.59, "asymmetry": 0.0, "isotope": "33S", "quadrupole_coupling_size_MHz": 2.66, "highest_NQR_line_MHz": 1.33}}}, "structure": {"cell": {"a": 10.12}, "sites": [["Ag", "4a", 0, 0, 0], ["Al", "4c", 0.25, 0.25, 0.25], ["Al", "16e", 0.6318, 0.6318, 0.6318], ["S", "16e", 0.3832, 0.3832, 0.3832], ["S", "16e", 0.8632, 0.8632, 0.8632]], "relaxed_in": "r²SCAN", "starting_structure": "a calculated one from the Materials Project"}, "ground_state": {"method": "r²SCAN", "program": "dft", "energy_above_hull_meV_per_atom": 27, "magnetic_order": "none"}, "notes_on_the_results": {"notes": ["By Löwdin's projections, Al2's p orbital along the axis of Vzz holds 0.55 electrons, and the two across it 0.56 each on average. These counts move charge from anions to cations, so they compare only between sites with like neighbours, and to about 0.03 electron. In our tests an imbalance of under 0.2 electron followed the gradient poorly."]}, "run_times": {"this_property": ["r²SCAN single point with electric field gradients (14 atoms, 6×6×6 k-mesh): 9 s on 4 vCPUs (AMD EPYC).", "r²SCAN single point (14 atoms, 6×6×6 k-mesh): 10 s on 4 vCPUs (AMD EPYC).", "Together these used 76 vCPU-seconds."]}}